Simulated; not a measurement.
{"material": "amorphous SiO₂/largely crystalline HfO₂ with an oxide layer of 75% Al and 25% Sr", "family": "dipole layers between amorphous silica and largely crystalline hafnia", "design": {"dopant": "Al", "codopant": "Sr", "share": 25}, "added_cations_1e14_per_cm2": {"Al": 5.44, "Sr": 1.81}, "method": "Learned potentials made this structure. NEP89 quenched the two films, and PET-MAD relaxed them, and then, with every mass set to 25 u, melted the middle of the stack at 5000 K, held it at 3200 K for 4.5 ps, cooled it to 1400 K in 9 ps and then to 100 K, and relaxed it. r²SCAN at 500 eV (PAW, Γ point, dipole correction) then relaxed it for up to 12 steps, towards 0.12 eV/Å. Atoms tagged 0 stayed where the potentials put them, and those tagged 2 moved as one body. The undoped stacks' and crystalline oxides' values were calculated beforehand in the DFT code, with the same PAW files. A threshold shift is the vacuum step of a blank, which is the same stack with a layer of HfO₂, less this stack's.", "check_against_measurements": "This method missed its check: for six elements, differences between mean shifts were 0.32 V off, where 0.25 was allowed and predicting no change gives 0.44. That supports a large change's direction, and not its size. The other quantities are unchecked. Measured with Al alone, in other stacks: +40 mV for each 10¹⁴/cm² (Suarez-Segovia et al., IEEE Electron Device Letters), and +0.12 V for 0.56 nm of its oxide (Zheng et al., IEEE Transactions on Electron Devices, 2022). Measured with Sr alone, in other stacks: the most negative of five caps of unknown dose (Kirsch et al., Applied Physics Letters, 2008), whose shifts were 0.25 to 0.6 V in size (Sivasubramani et al., VLSI Symposium 2007).", "limits": "There is no silicon channel, gate metal or fixed charge, and the layer was put at the interface by hand. The potentials have no explicit long-range electrostatics. PET-MAD's energies favour large dipoles more than r²SCAN's do, so it probably exaggerates differences between layers. The slab's free faces can set its gap. The melt's height is fixed by an assumed volume for each oxide, which the added thickness mostly repeats.", "note": "This is one small glass. Its step scatters from glass to glass by 0.6 to 1.2 V, depending on the layer, so only the mean of many is a prediction. A state's shares are as the DFT code divides it among the atoms, and another division would give other shares.", "zero_of_the_shifts": "The blank only adds HfO₂ to HfO₂, which should shift nothing, yet its vacuum step lies 0.26 ± 0.05 V from that of the stack with no layer, for an unknown cause. So the zero of these shifts is unsure by about that much, and those from the blank were mostly more negative than the measured ones. This layer's mean shift is negative from the blank and positive from the stack with no layer, so the calculation doesn't show which way it moves a threshold.", "threshold_shift_of_all_cells_V": {"mean": -0.218, "standard_error": 0.081, "cells": 128, "mean_from_the_stack_with_no_layer": 0.046}, "r2SCAN": {"vacuum_step_hafnia_less_silica_eV": 0.361, "slab_gap_eV": 2.731, "highest_filled_state_shares": {"O": 0.95, "Si": 0.0, "Hf": 0.04, "Al": 0.01, "Sr": 0.0}, "lowest_empty_state_shares": {"O": 0.65, "Si": 0.15, "Hf": 0.03, "Al": 0.06, "Sr": 0.12}, "threshold_shift_V": -1.245, "largest_force_left_eV_per_angstrom": 0.058, "dopants": {"Al": {"effective_coordination_number": 3.93, "oxygen_bond_angstrom": 1.795, "share_of_its_oxygens_on_Si": 0.33, "share_of_its_oxygens_on_Hf": 0.67}, "Sr": {"effective_coordination_number": 2.84, "oxygen_bond_angstrom": 2.468, "share_of_its_oxygens_on_Si": 0.43, "share_of_its_oxygens_on_Hf": 0.57}}, "Si_O_Si_bridges": 40, "oxygens_on_one_Si": 15, "O_O_bonds": 0}, "structure_from_the_learned_potentials": {"cell_angstrom": [10.5, 10.5, 28.0], "elements": "O Si O O O O Si O O O Si O O Si O O Si Si Si O O Si O O O Si Si O Si O O O Si O O Si Si O O Si O Si O Si O O O O Si Si O O Si O O Si O O Si O O O O O O O Si O O O Si O O O Hf O O O O O Hf O O Hf O O Hf O O O Hf O O O Hf O O O Hf O Hf O O O O O O O O O O O Hf O O Hf Hf Hf O O Hf O O Hf Hf Hf Hf Hf Hf Hf O O O Hf Hf Hf O O O O O O Hf O Al O O O O O Al O O Al Sr O O O Al Al Sr O Al", "tags": "0100100010110011011101001011001101001001100010000001001000010111011011111122122211121122122121122121112221121222221121222221212221111111211112121111111111111111111", "positions_angstrom": [[7.891, 5.193, 6.14], [9.273, 2.952, 9.385], [6.822, 0.282, 7.87], [1.609, 0.13, 7.821], [1.857, 1.578, 10.086], [0.536, 1.276, 5.699], [8.693, 3.921, 6.804], [8.406, 7.182, 7.842], [0.774, 0.011, 12.079], [0.491, 7.145, 7.734], [8.544, 9.142, 10.546], [7.888, 2.166, 9.621], [2.058, 3.404, 5.19], [9.74, 7.282, 8.78], [9.812, 6.196, 9.946], [7.143, 8.892, 9.717], [4.563, 2.6, 8.079], [8.723, 8.38, 13.462], [4.318, 7.938, 16.169], [3.031, 3.744, 14.851], [5.439, 8.671, 7.573], [9.743, 0.476, 12.442], [3.94, 5.146, 5.052], [1.858, 6.798, 5.461], [4.827, 5.419, 9.399], [4.308, 0.776, 5.75], [2.96, 7.491, 11.378], [9.161, 9.97, 13.602], [6.03, 9.64, 8.724], [7.02, 7.79, 5.667], [3.316, 9.155, 11.869], [3.93, 1.115, 11.724], [7.302, 1.797, 8.136], [9.693, 8.752, 9.47], [4.41, 7.724, 5.306], [0.564, 7.515, 6.138], [1.682, 9.276, 12.572], [9.622, 7.086, 5.51], [4.414, 2.258, 5.001], [3.152, 2.25, 10.848], [9.611, 2.018, 12.888], [1.221, 1.483, 8.623], [6.127, 2.892, 8.177], [3.434, 6.524, 5.788], [3.534, 6.308, 12.252], [3.928, 3.719, 7.124], [5.436, 10.142, 5.393], [4.317, 1.161, 7.342], [8.194, 6.815, 6.261], [3.628, 3.622, 5.535], [8.135, 2.38, 6.852], [9.713, 7.404, 14.294], [0.884, 2.815, 6.12], [3.536, 6.479, 7.397], [10.124, 1.712, 8.82], [1.424, 10.497, 6.199], [8.848, 4.271, 8.365], [2.868, 0.084, 5.462], [5.616, 8.594, 5.957], [9.904, 3.688, 10.651], [0.703, 9.109, 5.88], [2.245, 2.037, 17.337], [2.811, 3.427, 11.825], [4.971, 10.105, 9.879], [10.112, 3.799, 6.031], [4.076, 2.626, 9.587], [3.429, 6.062, 8.99], [1.507, 2.741, 7.636], [1.389, 7.862, 11.765], [8.839, 0.129, 11.114], [4.636, 10.2, 11.487], [3.327, 7.519, 9.825], [10.116, 8.574, 19.329], [6.533, 8.745, 18.876], [10.074, 0.705, 21.469], [8.327, 10.089, 21.182], [6.676, 0.958, 19.325], [6.575, 9.767, 22.994], [8.326, 7.365, 20.99], [8.322, 2.116, 20.983], [2.54, 4.818, 13.317], [1.692, 9.206, 14.137], [9.83, 0.811, 19.281], [4.824, 8.62, 22.571], [9.936, 6.067, 19.34], [8.176, 6.206, 17.184], [1.323, 8.621, 22.575], [1.323, 4.843, 21.185], [4.877, 1.163, 17.389], [4.824, 10.09, 21.18], [8.323, 3.367, 22.569], [3.092, 3.479, 19.469], [8.324, 4.84, 21.183], [0.666, 4.846, 12.324], [8.312, 7.608, 18.815], [3.075, 2.074, 22.938], [3.078, 7.326, 22.947], [3.073, 8.935, 19.054], [6.574, 5.954, 21.474], [0.414, 7.012, 17.154], [8.328, 5.669, 14.966], [1.708, 6.155, 14.495], [4.822, 4.842, 21.183], [6.571, 7.326, 22.942], [6.573, 2.075, 22.936], [3.059, 6.442, 19.326], [2.761, 7.788, 16.489], [4.82, 7.367, 20.987], [4.708, 9.219, 17.137], [4.822, 2.116, 20.983], [10.07, 2.073, 22.941], [1.323, 10.091, 21.182], [3.073, 0.705, 21.468], [1.32, 7.369, 20.992], [9.674, 4.533, 15.699], [8.378, 2.238, 18.892], [8.325, 8.619, 22.573], [10.254, 5.097, 17.574], [3.072, 9.767, 22.995], [1.32, 2.118, 20.985], [4.822, 3.367, 22.568], [10.076, 9.766, 22.998], [10.071, 7.324, 22.951], [1.462, 7.726, 18.869], [10.073, 5.957, 21.476], [1.093, 7.679, 15.384], [1.322, 3.369, 22.571], [6.576, 0.704, 21.467], [3.072, 5.957, 21.475], [6.617, 10.379, 17.477], [4.536, 3.945, 17.3], [10.177, 3.336, 18.678], [7.988, 1.463, 17.106], [6.223, 5.071, 17.489], [4.743, 7.7, 18.978], [4.723, 2.519, 18.926], [6.573, 4.515, 22.996], [6.448, 6.231, 19.271], [2.043, 5.328, 9.551], [8.415, 4.605, 13.212], [6.728, 3.545, 18.702], [10.073, 4.514, 22.998], [3.049, 0.093, 17.729], [3.072, 4.515, 22.998], [10.028, 9.945, 18.221], [3.31, 0.914, 19.428], [1.628, 4.463, 17.465], [1.119, 9.735, 17.475], [5.073, 6.767, 17.035], [8.599, 8.128, 11.824], [0.628, 5.173, 10.552], [6.804, 4.579, 15.594], [8.527, 9.297, 17.502], [9.753, 3.763, 12.521], [7.419, 2.195, 14.975], [7.31, 7.955, 14.094], [4.696, 8.184, 14.655], [5.775, 9.834, 12.524], [2.923, 3.595, 16.586], [1.54, 3.038, 18.809], [6.968, 5.69, 9.807], [6.516, 10.417, 15.34], [6.031, 9.207, 14.192]]}, "structure_after_r2SCAN": {"cell_angstrom": [10.5, 10.5, 28.0], "elements": "O Si O O O O Si O O O Si O O Si O O Si Si Si O O Si O O O Si Si O Si O O O Si O O Si Si O O Si O Si O Si O O O O Si Si O O Si O O Si O O Si O O O O O O O Si O O O Si O O O Hf O O O O O Hf O O Hf O O Hf O O O Hf O O O Hf O O O Hf O Hf O O O O O O O O O O O Hf O O Hf Hf Hf O O Hf O O Hf Hf Hf Hf Hf Hf Hf O O O Hf Hf Hf O O O O O O Hf O Al O O O O O Al O O Al Sr O O O Al Al Sr O Al", "tags": "0100100010110011011101001011001101001001100010000001001000010111011011111122122211121122122121122121112221121222221121222221212221111111211112121111111111111111111", "positions_angstrom": [[7.891, 5.193, 6.14], [9.276, 2.966, 9.354], [6.822, 0.282, 7.87], [1.609, 0.13, 7.821], [1.907, 1.564, 10.06], [0.536, 1.276, 5.699], [8.693, 3.921, 6.804], [8.406, 7.182, 7.842], [0.664, 0.212, 12.023], [0.491, 7.145, 7.734], [8.531, 9.19, 10.467], [7.902, 2.165, 9.611], [2.058, 3.404, 5.19], [9.74, 7.282, 8.78], [9.829, 6.215, 9.956], [7.108, 8.9, 9.714], [4.563, 2.6, 8.079], [8.643, 8.438, 13.344], [4.196, 7.879, 15.846], [2.876, 3.852, 14.638], [5.439, 8.671, 7.573], [9.612, 0.588, 12.377], [3.94, 5.146, 5.052], [1.858, 6.798, 5.461], [4.896, 5.637, 9.52], [4.308, 0.776, 5.75], [2.852, 7.672, 11.258], [9.048, 10.028, 13.504], [6.03, 9.64, 8.724], [7.02, 7.79, 5.667], [3.22, 9.354, 11.721], [3.995, 1.27, 11.701], [7.302, 1.797, 8.136], [9.68, 8.786, 9.41], [4.41, 7.724, 5.306], [0.564, 7.515, 6.138], [1.617, 9.488, 12.464], [9.622, 7.086, 5.51], [4.414, 2.258, 5.001], [3.133, 2.353, 10.817], [9.375, 2.125, 12.821], [1.221, 1.483, 8.623], [6.127, 2.892, 8.177], [3.434, 6.524, 5.788], [3.467, 6.491, 12.105], [3.928, 3.719, 7.124], [5.436, 10.142, 5.393], [4.317, 1.161, 7.342], [8.194, 6.815, 6.261], [3.628, 3.622, 5.535], [8.135, 2.38, 6.852], [9.627, 7.492, 14.178], [0.884, 2.815, 6.12], [3.536, 6.479, 7.397], [10.128, 1.705, 8.81], [1.424, 10.497, 6.199], [8.848, 4.271, 8.365], [2.868, 0.084, 5.462], [5.616, 8.594, 5.957], [9.981, 3.664, 10.6], [0.703, 9.109, 5.88], [2.099, 1.996, 16.996], [2.717, 3.559, 11.716], [4.928, 10.205, 9.779], [10.112, 3.799, 6.031], [4.064, 2.727, 9.568], [3.476, 6.152, 9.016], [1.507, 2.741, 7.636], [1.298, 8.077, 11.67], [8.757, 0.177, 11.04], [4.583, 10.317, 11.369], [3.226, 7.672, 9.709], [10.067, 8.512, 18.908], [6.463, 8.688, 18.522], [9.986, 0.642, 21.063], [8.239, 10.026, 20.776], [6.558, 0.915, 18.923], [6.487, 9.704, 22.588], [8.237, 7.302, 20.584], [8.234, 2.053, 20.576], [2.428, 5.024, 13.196], [1.706, 9.445, 14.025], [9.762, 0.733, 18.856], [4.735, 8.556, 22.165], [9.764, 5.97, 18.925], [8.073, 6.155, 16.755], [1.235, 8.558, 22.168], [1.235, 4.78, 20.778], [4.762, 1.118, 16.96], [4.735, 10.027, 20.773], [8.235, 3.304, 22.162], [3.012, 3.415, 19.067], [8.236, 4.777, 20.776], [0.562, 4.931, 12.293], [8.26, 7.538, 18.441], [2.987, 2.011, 22.532], [2.99, 7.262, 22.541], [2.952, 8.912, 18.668], [6.486, 5.891, 21.067], [0.304, 6.93, 16.826], [8.177, 5.713, 14.659], [1.675, 6.463, 14.242], [4.733, 4.779, 20.777], [6.482, 7.263, 22.536], [6.485, 2.011, 22.53], [3.009, 6.384, 18.928], [2.673, 7.743, 16.288], [4.732, 7.304, 20.581], [4.634, 9.161, 16.788], [4.733, 2.053, 20.576], [9.982, 2.01, 22.535], [1.235, 10.028, 20.776], [2.985, 0.642, 21.061], [1.232, 7.306, 20.586], [9.59, 4.524, 15.185], [8.297, 2.172, 18.503], [8.237, 8.556, 22.167], [10.138, 5.02, 17.161], [2.984, 9.704, 22.588], [1.232, 2.055, 20.578], [4.734, 3.304, 22.162], [9.987, 9.702, 22.592], [9.983, 7.26, 22.544], [1.428, 7.625, 18.497], [9.985, 5.894, 21.07], [0.961, 7.926, 15.23], [1.234, 3.306, 22.164], [6.487, 0.64, 21.06], [2.984, 5.894, 21.069], [6.54, 10.296, 17.147], [4.455, 3.897, 16.946], [10.063, 3.274, 18.295], [7.904, 1.374, 16.729], [6.125, 5.016, 17.119], [4.664, 7.672, 18.606], [4.64, 2.452, 18.539], [6.485, 4.452, 22.59], [6.356, 6.176, 18.865], [2.085, 5.39, 9.553], [8.203, 4.853, 12.705], [6.692, 3.488, 18.272], [9.985, 4.451, 22.592], [2.952, 0.065, 17.314], [2.983, 4.452, 22.592], [9.942, 9.869, 17.792], [3.222, 0.862, 19.012], [1.506, 4.454, 17.184], [0.974, 9.647, 16.899], [5.002, 6.712, 16.645], [8.57, 8.15, 11.718], [0.644, 5.161, 10.503], [6.686, 4.545, 15.187], [8.44, 9.206, 17.096], [9.63, 3.876, 12.448], [7.15, 2.116, 14.682], [7.204, 7.888, 13.851], [4.54, 8.14, 14.325], [5.744, 9.812, 12.311], [2.795, 3.584, 16.351], [1.411, 2.95, 18.55], [6.937, 5.878, 10.576], [6.408, 10.337, 15.039], [5.908, 9.13, 13.936]]}, "run_times": ["melt and quench of 2 cells with the learned potential PET-MAD, 64 runs (163 atoms): 3,071 to 5,896 s each on 4 vCPUs (AMD EPYC, Intel Xeon).", "r²SCAN relaxation, 128 runs (163 atoms): 116 to 960 s each on 16 vCPUs (AMD EPYC, Intel Xeon).", "HSE06 single point, 4 runs (163 atoms): 497 to 855 s each on 16 vCPUs (AMD EPYC, Intel Xeon)."]}